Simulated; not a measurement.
{"formula": "NpMoO4(OH)2", "space_group": "P-1", "property": "effective masses", "method": {"name": "r²SCAN without spin–orbit coupling or phonons, as the bare bands' conductivity masses, averaged over each edge's carriers at 300 K", "program": "The DFT code and BoltzTraP2 26.3.1", "known_error": "We have no test on magnets or on f bands, whose masses depend strongly on the functional."}, "notes": ["A carrier's mass is the harmonic mean over directions.", "The distance to the next band is the least at one k-point, among the states within 0.1 eV of the edge.", "A density-of-states mass is that of one band with both spins which would hold as many carriers.", "The moments are held in their order, which a real crystal may have lost at 300 K. Another order, even of nearly the same energy, can halve or double a heavy mass.", "In reality an actinide's 5f bands are much changed by spin–orbit coupling and by correlation, which are left out, so the figures for any edge that is made of them are only a rough guide.", "Coordinates of k are in the reciprocal axes of the conventional cell.", "The remaining notes are on the crystal's structure and ground state.", "A partly filled 5f shell has several states in r²SCAN, and a calculation can end in one that is up to 0.1 eV per atom above the lowest, with another gap and another ranking of the magnetic orders.", "The ground state's moments on neptunium are the spins alone, without the orbital moments that spin–orbit coupling brings. The real moments on neptunium, and their order, may be quite different, or they may vanish.", "r²SCAN puts the filled 5f levels of neptunium too high and the empty ones too low, so the real gap may be much wider than r²SCAN's, as it was by 1.5 to 2 eV in our tests of three dioxides.", "With spin–orbit coupling a gap in r²SCAN is usually too narrow, so it needn't be nearer the real one than the gap without.", "r²SCAN can choose the wrong magnetic order, or give one to a crystal that really has none."], "caution": "Some of these results are doubtful; see the notes after them.", "structure": {"cell": {"a": 4.999, "b": 5.044, "c": 5.642, "alpha": 64.67, "beta": 67.26, "gamma": 63.9}, "sites": [["Np", "1a", 0, 0, 0], ["Mo", "1h", 0.5, 0.5, 0.5], ["O", "2i", 0.1465, 0.4102, 0.7311], ["O", "2i", 0.2633, 0.8671, 0.2824], ["O", "2i", 0.4496, 0.7389, 0.735], ["H", "2i", 0.3733, 0.2076, 0.2918]], "relaxed_in": "r²SCAN", "starting_structure": "a calculated one from the Alexandria database"}, "values": {"electron_mass_mₑ": 2.9, "electron_masses_by_direction_mₑ": {"at 17° from [1−11]": 2.2, "at 17° from [11−1]": 2.4, "at 12° from [1−1−1]": 7.6}, "electron_density_of_states_mass_mₑ": 3.1, "effective_density_of_conduction_states_at_300_K_per_cm3": 1.4e+20, "conduction_bottom_at": "zone-boundary point k = (0.5, 0.5, 0.5)", "distance_to_the_next_conduction_band_of_its_spin_eV": 0.42, "distance_to_the_conduction_bottom_of_the_other_spin_eV": 0.27, "hole_mass_mₑ": 3.0, "hole_masses_by_direction_mₑ": {"at 14° from [01−1]": 2.0, "at 15° from a": 2.2, "at 14° from [1−1−1]": 18}, "hole_density_of_states_mass_mₑ": 4.7, "effective_density_of_valence_states_at_300_K_per_cm3": 2.5e+20, "valence_top_at": "zone-boundary point k = (0.5, 0.5, 0)", "distance_to_the_next_valence_band_of_its_spin_eV": 0.12, "distance_to_the_valence_top_of_the_other_spin_eV": 1.59}, "ground_state": {"method": "r²SCAN", "program": "dft", "energy_above_hull_meV_per_atom": 111, "magnetic_order": "ferromagnetic", "kind_of_order_is_decided_in_this_method": false}, "notes_on_the_results": {"notes": ["HSE06 puts the conduction bottom at zone-boundary point k = (0.5, 0.5, 0), so the electrons' masses may differ from these.", "The gap of these bands, 0.60 eV, is well under HSE06's, 2.00, so their edges may be other states than the real ones, or have other shapes.", "The remaining notes are on the crystal's structure and ground state.", "The magnetic order is undecided, since the lowest states are too close to rank with confidence.", "The gap depends on the order: in r²SCAN and on the same k-points, another state, with opposed spins and no net moment, has a gap that is 0.18 eV wider."]}, "run_times": {"this_property": ["r²SCAN single point with band energies, 5 runs (10 atoms, 384 k-points, spin-polarised): from 58 s (bands at 253 k-points) to 3.3 min (bands at 267 k-points) on 16 vCPUs, summing to 11 min.", "BoltzTraP2, band interpolation and Boltzmann transport (10 atoms, 6 bands, 787 irreducible k-points): 33 s on 4 vCPUs (AMD EPYC).", "Together these used 3.0 vCPU-hours."]}}